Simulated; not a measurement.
{"formula": "CaYAu6", "space_group": "C2/m", "property": "plasma frequency and Fermi velocity", "method": {"name": "r²SCAN", "program": "The DFT code and BoltzTraP2 26.3.1", "known_error": "In our tests on 28 metals, its plasma frequencies missed the measured ones by 13% in the median and were mostly too high, most of all in the magnets Fe and FeSn, at 1.7 and 2.6 times the measured."}, "notes": ["BoltzTraP2 interpolated the bands from 2620 irreducible k-points. The sums over the Fermi surface are at 300 K, without spin–orbit coupling. The plasma frequency is Drude's, unscreened. All electrons are taken to have one mean free path λ, which isn't calculated. Correlations that make electrons heavier are left out."], "values": {"plasma_frequency_eV": 5.66, "rms_fermi_velocity_1e5_m_per_s": 8.23, "resistivity_times_mean_free_path_1e-16_ohm_m2": 13.3, "lowest_plasma_frequency_eV": 5.29, "highest_plasma_frequency_eV": 5.88, "resistivity_times_mean_free_path_along_best_axis_1e-16_ohm_m2": 12.5, "resistivity_times_mean_free_path_along_worst_axis_1e-16_ohm_m2": 15.0}, "structure": {"cell": {"a": 9.214, "b": 4.439, "c": 8.866, "beta": 118.73}, "sites": [["Ca", "2a", 0, 0, 0], ["Y", "2c", 0, 0, 0.5], ["Au", "4i", 0.2484, 0, 0.8733], ["Au", "4i", 0.2515, 0, 0.3763], ["Au", "4i", 0.4984, 0, 0.2503]], "relaxed_in": "r²SCAN", "starting_structure": "a calculated one from the Alexandria database"}, "ground_state": {"method": "r²SCAN", "program": "dft", "energy_above_hull_meV_per_atom": 54, "magnetic_order": "none"}, "notes_on_the_results": {"notes": ["The plasma frequency is 5.88 eV along b, 5.79 at 13° from a and 5.29 at 13° from the normal to the ab plane, with a root mean square of 5.66. On their own k-mesh, these sums have 0.36 states per eV and atom at the Fermi level.", "The resistivity times λ is 12.5 × 10⁻¹⁶ Ω m² along b, 12.6 at 5° from a and 15.0 at 5° from the normal to the ab plane, with a harmonic mean of 13.3."]}, "run_times": {"this_property": ["r²SCAN single point with band energies, 9 runs (8 atoms, 288 k-points): from 10 s (bands at 134 k-points) to 22 s (bands at 874 k-points) on 16 vCPUs (AMD EPYC), summing to 2.6 min.", "BoltzTraP2, band interpolation and Boltzmann transport, 4 runs (8 atoms, 5 bands): from 10 s (134 irreducible k-points) to 41 s (2,620 irreducible k-points) on 4 vCPUs (Intel Xeon), summing to 76 s.", "Together these used 47 vCPU-minutes."]}}